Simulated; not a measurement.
{"formula": "Cs4CdSb2Cl12", "space_group": "R-3m", "property": "refractive index and optical absorption", "method": {"name": "r²SCAN+rVV10 by independent particles, moved to HSE06's gap, without excitons, local fields, phonons or spin–orbit coupling", "program": "dft", "known_error": "In our tests on 54 crystals with direct gaps over 1.2 eV, it missed the refractive index measured below the gap by 3% on average, while Abbe numbers were about a quarter too high, and absorption near the edge was often only half the measured."}, "notes": ["If p, d or f levels of Sb form a band edge, spin–orbit coupling mixes them, which can brighten a weak or forbidden transition, though not one that parity forbids.", "The onsets share the error of HSE06's gap. In our tests on 31 oxides and halides of Zn, Cd, Ga, In, Ge, Sn or Sb, HSE06's gap was nearly always narrower than the measured one, by 0.55 eV on average.", "Coordinates of k are in the reciprocal axes of the conventional cell.", "The remaining notes are on the crystal's structure and ground state.", "The gap of a halide in r²SCAN+rVV10 is typically 25 to 35% too narrow, by our tests."], "structure": {"cell": {"a": 7.505, "c": 36.646}, "sites": [["Cs", "6c", 0, 0, 0.1237], ["Cs", "6c", 0, 0, 0.3744], ["Cd", "3a", 0, 0, 0], ["Sb", "6c", 0, 0, 0.2446], ["Cl", "18h", 0.1601, 0.8399, 0.2071], ["Cl", "18h", 0.1621, 0.8379, 0.9586]], "relaxed_in": "r²SCAN+rVV10", "starting_structure": "a calculated one from the Open Quantum Materials Database"}, "values": {"refractive_index_at_long_wavelengths": 1.9, "electronic_permittivity": 3.61, "refractive_index_at_589_nm": 1.97, "refractive_index_at_589_nm_by_polarisation": {"across c": 1.98, "along c": 1.97}, "birefringence_at_long_wavelengths": 0.006, "birefringence_at_589_nm": 0.012, "abbe_number": 16, "onset_of_direct_absorption_at_1_per_μm_eV": 3.49, "onset_above_band_gap_eV": 0.24, "onset_of_direct_absorption_at_10_per_μm_eV": 3.77, "direct_absorption_at_589_nm_per_μm": 0, "efficiency_of_an_ideal_solar_cell_0.5_μm_thick_by_direct_absorption_percent": 1.4}, "ground_state": {"method": "r²SCAN+rVV10", "program": "dft", "energy_above_hull_meV_per_atom": 0, "magnetic_order": "none"}, "notes_on_the_results": {"notes": ["Every transition is moved up by 0.54 eV, which makes the least direct gap 3.25 eV, as in HSE06. That is also its band gap.", "The transition across r²SCAN+rVV10's least direct gap, at the zone-boundary point k = (0, 0.5, 1), is forbidden or nearly so: its Kane energy 2|p|²/m is under 0.01 eV. The first transition at that point whose mean Kane energy is 1 eV or more lies 0.56 eV higher.", "The polarisations' onsets lie close together: their spread, from where one reaches 1 per μm to where all do, is 0.07 eV.", "Up to 10 eV, the mean ε₂, smoothed, has 6 peaks, of which the lowest in energy and the most prominent are 2.0 at 3.9 eV, 3.8 at 4.8 eV, 4.1 at 6.5 eV and 3.8 at 9.2 eV."]}, "run_times": {"this_property": ["HSE06 single point with band energies (19 atoms, 25 k-points, bands at 3 k-points): 38 s on 16 vCPUs (AMD EPYC).", "r²SCAN+rVV10 single point with independent-particle optics, 2 runs (19 atoms, 32 k-points): 49 s (1 k-point for the optics, 43 empty bands) and 16 min (104 empty bands) on 4 vCPUs (AMD EPYC).", "Together these used 76 vCPU-minutes."]}}